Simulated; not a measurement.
{"formula": "YNiC2", "space_group": "Amm2", "property": "electric field gradients and quadrupole couplings", "method": {"name": "r²SCAN", "program": "our DFT code", "known_error": "In our tests on 74 crystals, 83 quadrupole couplings of various elements lay typically 10% from the measured ones, and within 25% four times in five, though small ones can be far off."}, "notes": ["The gradients are for atoms at rest. Vzz is the tensor's principal value of largest size. A coupling is the size of eQVzz/h, for the isotope's tabulated quadrupole moment Q (Stone, IAEA, INDC(NDS)-0833, 2021).", "The gradient at Ni is less sure than the known error says. In our repeats of gradients over 0.3 × 10²¹ V/m² that passed our other checks, our DFT code's and VASP's sizes differed by over a quarter at 17 of 48 sites of Ni and 12 of 44 of Ir, against 4% of all others."], "caution": "Some of these results are doubtful; see the notes after them.", "values": {"sites": {"Y": {"Vzz_1e21_V_per_m2": -1.91, "asymmetry": 0.47}, "Ni": {"Vzz_1e21_V_per_m2": -0.94, "asymmetry": 0.78, "Vzz_axis": "along c", "isotope": "61Ni", "quadrupole_coupling_size_MHz": 3.69, "highest_NQR_line_MHz": 2.02}, "C": {"Vzz_1e21_V_per_m2": -2.87, "asymmetry": 0.28}}}, "structure": {"cell": {"a": 3.613, "b": 4.484, "c": 5.979}, "sites": [["Y", "2a", 0, 0, 0], ["Ni", "2b", 0.5, 0, 0.3902], ["C", "4e", 0.5, 0.1524, 0.7001]], "relaxed_in": "r²SCAN", "starting_structure": "a calculated one from the Materials Project"}, "ground_state": {"method": "r²SCAN", "program": "our DFT code", "energy_above_hull_meV_per_atom": 0, "magnetic_order": "none"}, "notes_on_the_results": {"notes": ["By Löwdin's projections, Ni's d orbitals hold 8.71 electrons, and dxy + dx²−y² − (dxz + dyz)/2 − dz² is +0.15, with z along the axis of Vzz. These counts move charge from anions to cations, so they compare only between sites with like neighbours, and to about 0.03 electron. A positive imbalance makes Vzz more positive, but uneven p orbitals, which aren't counted, often outweigh it.", "At Y and C, a coarser mesh of k-points may change the gradient by up to a quarter, or by 0.04 × 10²¹ V/m² where it is small."]}, "run_times": {"this_property": ["Our DFT code, r²SCAN single point with electric field gradients, 2 runs (4 atoms): 24 s (7,776 k-points) and 56 s (21,250 k-points) on 16 vCPUs (Intel Xeon).", "Our DFT code, r²SCAN single point (4 atoms, 4,050 k-points): 22 s on 4 vCPUs (AMD EPYC).", "Together these used 23 vCPU-minutes."]}}